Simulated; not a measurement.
{"material": "amorphous Ti₀.₆Tb₀.₄O₁.₈ on 4H-SiC", "family": "amorphous insulators on GaN and silicon carbide", "design": {"channel": "4H-SiC", "host": "Ti", "guest": "Tb", "share": 0.4, "nitrogen": 0}, "what": "one periodic stack of amorphous Ti₀.₆Tb₀.₄O₁.₈ and 4H-SiC(0001), with two interfaces", "formula": "Tb14Ti21C120H24O75Si120", "method": "Quenched from the melt with the learned potential PET-MAD, and partly relaxed in r²SCAN (our DFT code) with the channel's inner planes held. The barriers use this stack's line-up, HSE06 edges for the channel, and dielectric-dependent PBE0 edges for the vibrating glass. The channel is two mirrored halves, whose backs are capped with hydrogen and face each other across a gap.", "check_against_measurements": {"summary": "Barriers for holes were compared with 18 photoemission values from three groups, mostly of simple oxides on GaN. A change of insulator within one group's values was 0.63 eV off, against 1.03 eV for predicting no change, but among the metal oxides alone it was hardly better than predicting no change. Barriers for electrons failed the same check (1.6 eV off, no better than no change), and oxynitrides, the interface's own dipole and the other properties are unchecked.", "properties": {"barrier for holes": {"bar": "missed, with an error in a change of 0.63 eV, where 0.5 was allowed and predicting no change gives 1.03", "least_change_taken_as_resolved": "0.65 eV"}}, "failed": {"barrier for electrons": "an error in a change of 1.63 eV, against a bar of 0.50 and 1.60 for predicting no change"}}, "caveats": ["The learned potential treated Tb as Y. DFT has Tb with its 4f shell in the core, so the edges leave out any 4f levels.", "The hybrid's gaps of these glasses can miss those of real films by about 2 eV either way. Silica's is 9.9 eV against a measured 8.9 (Afanas'ev and Stesmans, 2000), and MgO's barriers on GaN are 2.3 eV for holes and 0.1 for electrons, against a measured 1.2 and 2.8 (Supardan and colleagues, 2019)."], "caution": "Some of these results are doubtful; see the notes after them.", "quench_ps": 13.8, "barriers_ev": {"electrons": 0.054, "holes": 1.955}, "r2scan_gap_at_one_k_point_ev": 2.018, "largest_force_left_ev_angstrom": 0.09, "structure_from_learned_potential": {"lattice_angstrom": [[9.228, 5.328, 0.0], [-9.228, 5.328, 0.0], [0.0, 0.0, 44.438]], "sites_fractional": [["Si", 0.9985, 0.5044, 0.617], ["Si", 0.1692, 0.8386, 0.6161], ["Si", 0.0009, 0.0001, 0.6182], ["Si", 0.1687, 0.3378, 0.616], ["Si", 0.3351, 0.6698, 0.615], ["Si", 0.338, 0.1739, 0.6168], ["Si", 0.5007, 0.5044, 0.6154], ["Si", 0.6668, 0.8358, 0.6172], ["Si", 0.5052, 0.007, 0.6187], ["Si", 0.6689, 0.3384, 0.6172], ["Si", 0.8298, 0.6699, 0.6157], ["Si", 0.8383, 0.1693, 0.619], ["C", 0.1671, 0.6695, 0.6028], ["C", 0.3375, 0.0056, 0.6032], ["C", 0.1676, 0.169, 0.6032], ["C", 0.334, 0.5025, 0.6015], ["C", 0.5016, 0.8388, 0.6029], ["C", 0.5038, 0.3386, 0.6022], ["C", 0.6654, 0.6705, 0.6016], ["C", 0.8349, 0.0021, 0.6035], ["C", 0.6713, 0.1719, 0.604], ["C", 0.8328, 0.5035, 0.6023], ["C", 0.0002, 0.8349, 0.6026], ["C", 0.0012, 0.3374, 0.6033], ["Si", 0.1664, 0.6669, 0.5601], ["Si", 0.3344, 0.0012, 0.5604], ["Si", 0.1666, 0.1667, 0.5604], ["Si", 0.3334, 0.5001, 0.5595], ["Si", 0.5006, 0.8348, 0.5603], ["Si", 0.5009, 0.3341, 0.5599], ["Si", 0.6664, 0.6675, 0.5596], ["Si", 0.8335, 0.0004, 0.5608], ["Si", 0.6675, 0.1675, 0.5609], ["Si", 0.8329, 0.5002, 0.56], ["Si", 0.9999, 0.8337, 0.5602], ["Si", 0.9997, 0.3337, 0.5605], ["C", 0.1667, 0.5, 0.546], ["C", 0.3333, 0.8333, 0.546], ["C", 0.1667, 1.0, 0.546], ["C", 0.3333, 0.3333, 0.546], ["C", 0.5, 0.6667, 0.546], ["C", 0.5, 0.1667, 0.546], ["C", 0.6667, 0.5, 0.546], ["C", 0.8333, 0.8333, 0.546], ["C", 0.6667, 1.0, 0.546], ["C", 0.8333, 0.3333, 0.546], ["C", 0.0, 0.6667, 0.546], ["C", 0.0, 0.1667, 0.546], ["Si", 0.1667, 0.5, 0.5034], ["Si", 0.3333, 0.8333, 0.5034], ["Si", 0.1667, 1.0, 0.5034], ["Si", 0.3333, 0.3333, 0.5034], ["Si", 0.5, 0.6667, 0.5034], ["Si", 0.5, 0.1667, 0.5034], ["Si", 0.6667, 0.5, 0.5034], ["Si", 0.8333, 0.8333, 0.5034], ["Si", 0.6667, 1.0, 0.5034], ["Si", 0.8333, 0.3333, 0.5034], ["Si", 0.0, 0.6667, 0.5034], ["Si", 0.0, 0.1667, 0.5034], ["C", 0.1667, 0.6667, 0.4892], ["C", 0.3333, 0.0, 0.4892], ["C", 0.1667, 0.1667, 0.4892], ["C", 0.3333, 0.5, 0.4892], ["C", 0.5, 0.8333, 0.4892], ["C", 0.5, 0.3333, 0.4892], ["C", 0.6667, 0.6667, 0.4892], ["C", 0.8333, 0.0, 0.4892], ["C", 0.6667, 0.1667, 0.4892], ["C", 0.8333, 0.5, 0.4892], ["C", 0.0, 0.8333, 0.4892], ["C", 0.0, 0.3333, 0.4892], ["Si", 0.1667, 0.6667, 0.4467], ["Si", 0.3333, 0.0, 0.4467], ["Si", 0.1667, 0.1667, 0.4467], ["Si", 0.3333, 0.5, 0.4467], ["Si", 0.5, 0.8333, 0.4467], ["Si", 0.5, 0.3333, 0.4467], ["Si", 0.6667, 0.6667, 0.4467], ["Si", 0.8333, 0.0, 0.4467], ["Si", 0.6667, 0.1667, 0.4467], ["Si", 0.8333, 0.5, 0.4467], ["Si", 0.0, 0.8333, 0.4467], ["Si", 0.0, 0.3333, 0.4467], ["C", 1.0, 0.5, 0.4327], ["C", 0.1667, 0.8333, 0.4327], ["C", 0.0, 0.0, 0.4327], ["C", 0.1667, 0.3333, 0.4327], ["C", 0.3333, 0.6667, 0.4327], ["C", 0.3333, 0.1667, 0.4327], ["C", 0.5, 0.5, 0.4327], ["C", 0.6667, 0.8333, 0.4327], ["C", 0.5, 1.0, 0.4327], ["C", 0.6667, 0.3333, 0.4327], ["C", 0.8333, 0.6667, 0.4327], ["C", 0.8333, 0.1667, 0.4327], ["Si", 1.0, 0.5, 0.39], ["Si", 0.1667, 0.8333, 0.39], ["Si", 0.0, 0.0, 0.39], ["Si", 0.1667, 0.3333, 0.39], ["Si", 0.3333, 0.6667, 0.39], ["Si", 0.3333, 0.1667, 0.39], ["Si", 0.5, 0.5, 0.39], ["Si", 0.6667, 0.8333, 0.39], ["Si", 0.5, 1.0, 0.39], ["Si", 0.6667, 0.3333, 0.39], ["Si", 0.8333, 0.6667, 0.39], ["Si", 0.8333, 0.1667, 0.39], ["C", 0.1667, 0.6667, 0.3759], ["C", 0.3333, 0.0, 0.3759], ["C", 0.1667, 0.1667, 0.3759], ["C", 0.3333, 0.5, 0.3759], ["C", 0.5, 0.8333, 0.3759], ["C", 0.5, 0.3333, 0.3759], ["C", 0.6667, 0.6667, 0.3759], ["C", 0.8333, 0.0, 0.3759], ["C", 0.6667, 0.1667, 0.3759], ["C", 0.8333, 0.5, 0.3759], ["C", 0.0, 0.8333, 0.3759], ["C", 0.0, 0.3333, 0.3759], ["H", 0.1667, 0.6667, 0.3518], ["H", 0.3333, 0.0, 0.3518], ["H", 0.1667, 0.1667, 0.3518], ["H", 0.3333, 0.5, 0.3518], ["H", 0.5, 0.8333, 0.3518], ["H", 0.5, 0.3333, 0.3518], ["H", 0.6667, 0.6667, 0.3518], ["H", 0.8333, 0.0, 0.3518], ["H", 0.6667, 0.1667, 0.3518], ["H", 0.8333, 0.5, 0.3518], ["H", 0.0, 0.8333, 0.3518], ["H", 0.0, 0.3333, 0.3518], ["Si", 0.0031, 0.5025, 0.0007], ["Si", 0.1664, 0.8381, 0.9991], ["Si", 0.9932, 0.9993, 0.0023], ["Si", 0.1603, 0.3328, 0.0018], ["Si", 0.3304, 0.6651, 0.9992], ["Si", 0.3251, 0.1719, 0.9998], ["Si", 0.4963, 0.502, 0.9996], ["Si", 0.6615, 0.8308, 0.9984], ["Si", 0.4989, 0.0028, 0.999], ["Si", 0.6568, 0.3297, 0.9994], ["Si", 0.8322, 0.6653, 0.0005], ["Si", 0.829, 0.1716, 0.999], ["C", 0.1673, 0.6718, 0.0136], ["C", 0.3316, 0.0043, 0.0129], ["C", 0.1593, 0.1663, 0.0152], ["C", 0.3291, 0.4994, 0.0145], ["C", 0.4966, 0.8331, 0.013], ["C", 0.4943, 0.3349, 0.014], ["C", 0.6659, 0.6675, 0.0136], ["C", 0.8264, 0.0007, 0.0133], ["C", 0.6628, 0.1671, 0.0144], ["C", 0.8309, 0.4978, 0.0132], ["C", 0.9986, 0.8337, 0.0144], ["C", 0.9959, 0.334, 0.015], ["Si", 0.1673, 0.6681, 0.0564], ["Si", 0.3333, 0.0008, 0.0561], ["Si", 0.1658, 0.1668, 0.0573], ["Si", 0.3328, 0.5001, 0.0567], ["Si", 0.4995, 0.8333, 0.056], ["Si", 0.4991, 0.3336, 0.0564], ["Si", 0.6666, 0.667, 0.0564], ["Si", 0.8314, 0.0, 0.0563], ["Si", 0.666, 0.1666, 0.0565], ["Si", 0.8327, 0.4992, 0.0563], ["Si", 0.0001, 0.8332, 0.0569], ["Si", 0.9989, 0.3332, 0.057], ["C", 0.1667, 0.5, 0.0707], ["C", 0.3333, 0.8333, 0.0707], ["C", 0.1667, 1.0, 0.0707], ["C", 0.3333, 0.3333, 0.0707], ["C", 0.5, 0.6667, 0.0707], ["C", 0.5, 0.1667, 0.0707], ["C", 0.6667, 0.5, 0.0707], ["C", 0.8333, 0.8333, 0.0707], ["C", 0.6667, 1.0, 0.0707], ["C", 0.8333, 0.3333, 0.0707], ["C", 0.0, 0.6667, 0.0707], ["C", 0.0, 0.1667, 0.0707], ["Si", 0.1667, 0.5, 0.1133], ["Si", 0.3333, 0.8333, 0.1133], ["Si", 0.1667, 1.0, 0.1133], ["Si", 0.3333, 0.3333, 0.1133], ["Si", 0.5, 0.6667, 0.1133], ["Si", 0.5, 0.1667, 0.1133], ["Si", 0.6667, 0.5, 0.1133], ["Si", 0.8333, 0.8333, 0.1133], ["Si", 0.6667, 1.0, 0.1133], ["Si", 0.8333, 0.3333, 0.1133], ["Si", 0.0, 0.6667, 0.1133], ["Si", 0.0, 0.1667, 0.1133], ["C", 0.1667, 0.6667, 0.1275], ["C", 0.3333, 0.0, 0.1275], ["C", 0.1667, 0.1667, 0.1275], ["C", 0.3333, 0.5, 0.1275], ["C", 0.5, 0.8333, 0.1275], ["C", 0.5, 0.3333, 0.1275], ["C", 0.6667, 0.6667, 0.1275], ["C", 0.8333, 0.0, 0.1275], ["C", 0.6667, 0.1667, 0.1275], ["C", 0.8333, 0.5, 0.1275], ["C", 0.0, 0.8333, 0.1275], ["C", 0.0, 0.3333, 0.1275], ["Si", 0.1667, 0.6667, 0.17], ["Si", 0.3333, 0.0, 0.17], ["Si", 0.1667, 0.1667, 0.17], ["Si", 0.3333, 0.5, 0.17], ["Si", 0.5, 0.8333, 0.17], ["Si", 0.5, 0.3333, 0.17], ["Si", 0.6667, 0.6667, 0.17], ["Si", 0.8333, 0.0, 0.17], ["Si", 0.6667, 0.1667, 0.17], ["Si", 0.8333, 0.5, 0.17], ["Si", 0.0, 0.8333, 0.17], ["Si", 0.0, 0.3333, 0.17], ["C", 1.0, 0.5, 0.184], ["C", 0.1667, 0.8333, 0.184], ["C", 0.0, 0.0, 0.184], ["C", 0.1667, 0.3333, 0.184], ["C", 0.3333, 0.6667, 0.184], ["C", 0.3333, 0.1667, 0.184], ["C", 0.5, 0.5, 0.184], ["C", 0.6667, 0.8333, 0.184], ["C", 0.5, 1.0, 0.184], ["C", 0.6667, 0.3333, 0.184], ["C", 0.8333, 0.6667, 0.184], ["C", 0.8333, 0.1667, 0.184], ["Si", 1.0, 0.5, 0.2266], ["Si", 0.1667, 0.8333, 0.2266], ["Si", 0.0, 0.0, 0.2266], ["Si", 0.1667, 0.3333, 0.2266], ["Si", 0.3333, 0.6667, 0.2266], ["Si", 0.3333, 0.1667, 0.2266], ["Si", 0.5, 0.5, 0.2266], ["Si", 0.6667, 0.8333, 0.2266], ["Si", 0.5, 1.0, 0.2266], ["Si", 0.6667, 0.3333, 0.2266], ["Si", 0.8333, 0.6667, 0.2266], ["Si", 0.8333, 0.1667, 0.2266], ["C", 0.1667, 0.6667, 0.2408], ["C", 0.3333, 0.0, 0.2408], ["C", 0.1667, 0.1667, 0.2408], ["C", 0.3333, 0.5, 0.2408], ["C", 0.5, 0.8333, 0.2408], ["C", 0.5, 0.3333, 0.2408], ["C", 0.6667, 0.6667, 0.2408], ["C", 0.8333, 0.0, 0.2408], ["C", 0.6667, 0.1667, 0.2408], ["C", 0.8333, 0.5, 0.2408], ["C", 0.0, 0.8333, 0.2408], ["C", 0.0, 0.3333, 0.2408], ["H", 0.1667, 0.6667, 0.2649], ["H", 0.3333, 0.0, 0.2649], ["H", 0.1667, 0.1667, 0.2649], ["H", 0.3333, 0.5, 0.2649], ["H", 0.5, 0.8333, 0.2649], ["H", 0.5, 0.3333, 0.2649], ["H", 0.6667, 0.6667, 0.2649], ["H", 0.8333, 0.0, 0.2649], ["H", 0.6667, 0.1667, 0.2649], ["H", 0.8333, 0.5, 0.2649], ["H", 0.0, 0.8333, 0.2649], ["H", 0.0, 0.3333, 0.2649], ["O", 0.4803, 0.2125, 0.7091], ["Ti", 0.1334, 0.7665, 0.8458], ["O", 0.8527, 0.1718, 0.6555], ["Ti", 0.3241, 0.5101, 0.6775], ["O", 0.5195, 0.0142, 0.6553], ["Tb", 0.0595, 0.1674, 0.6873], ["O", 0.5288, 0.1391, 0.8496], ["O", 0.8214, 0.4205, 0.7109], ["O", 0.6435, 0.3221, 0.9633], ["O", 0.1869, 0.3204, 0.9104], ["O", 0.3466, 0.3635, 0.7004], ["O", 0.9567, 0.7011, 0.701], ["Ti", 0.0059, 0.2445, 0.754], ["O", 0.1935, 0.4327, 0.8495], ["O", 0.3605, 0.1997, 0.6531], ["O", 0.5837, 0.8097, 0.905], ["Ti", 0.9985, 0.975, 0.8784], ["Ti", 0.4914, 0.336, 0.6803], ["O", 0.3351, 0.5963, 0.9089], ["O", 0.9362, 0.0808, 0.9104], ["O", 0.3242, 0.6461, 0.9622], ["O", 0.2416, 0.8132, 0.7095], ["O", 0.9864, 0.9919, 0.9647], ["O", 0.3591, 0.5486, 0.798], ["O", 0.3783, 0.7295, 0.7494], ["O", 0.1303, 0.4707, 0.7606], ["O", 0.0383, 0.4558, 0.9102], ["O", 0.9284, 0.2285, 0.7162], ["Tb", 0.3746, 0.5034, 0.7459], ["O", 0.7361, 0.4383, 0.8954], ["O", 0.1781, 0.3505, 0.6534], ["O", 0.0264, 0.2676, 0.8001], ["O", 0.7799, 0.8024, 0.7148], ["O", 0.2456, 0.8752, 0.814], ["Tb", 0.3651, 0.4121, 0.8751], ["O", 0.8079, 0.6633, 0.6523], ["O", 0.078, 0.5738, 0.8176], ["O", 0.6508, 0.8229, 0.9612], ["Ti", 0.1238, 0.8658, 0.6904], ["O", 0.2082, 0.7289, 0.8775], ["Tb", 0.7223, 0.1885, 0.6925], ["Ti", 0.4037, 0.7868, 0.8872], ["O", 0.2223, 0.5395, 0.7058], ["O", 0.1567, 0.9521, 0.8608], ["O", 0.0399, 0.1286, 0.8542], ["O", 0.9784, 0.5099, 0.6536], ["Ti", 0.8474, 0.5274, 0.6785], ["O", 0.5017, 0.0086, 0.9622], ["Ti", 0.3188, 0.1797, 0.7355], ["Ti", 0.5093, 0.7127, 0.8195], ["Ti", 0.3528, 0.1242, 0.8539], ["O", 0.3666, 0.2758, 0.8334], ["O", 0.4956, 0.5207, 0.9635], ["Ti", 0.8701, 0.4959, 0.8206], ["O", 0.6705, 0.3485, 0.6554], ["O", 0.6602, 0.8229, 0.654], ["O", 0.4234, 0.3308, 0.7611], ["Tb", 0.5473, 0.4389, 0.802], ["O", 0.932, 0.667, 0.8428], ["O", 0.8266, 0.1829, 0.9623], ["O", 0.3013, 0.1785, 0.9636], ["O", 0.288, 0.0358, 0.7599], ["Tb", 0.7428, 0.6322, 0.8734], ["O", 0.0241, 0.5042, 0.9641], ["O", 0.8544, 0.3338, 0.8441], ["O", 0.8652, 0.058, 0.7643], ["O", 0.6151, 0.9858, 0.7161], ["Ti", 0.6792, 0.7011, 0.6829], ["O", 0.0067, 0.997, 0.6546], ["Tb", 0.8259, 0.3908, 0.9344], ["O", 0.337, 0.6606, 0.6519], ["O", 0.0006, 0.9026, 0.7904], ["Tb", 0.6637, 0.864, 0.7491], ["Tb", 0.9021, 0.0138, 0.812], ["O", 0.386, 0.2118, 0.89], ["Ti", 0.1755, 0.4862, 0.9364], ["O", 0.8527, 0.6757, 0.9633], ["Tb", 0.364, 0.0659, 0.9315], ["Ti", 0.158, 0.4552, 0.8105], ["Ti", 0.1013, 0.1591, 0.9352], ["Tb", 0.8016, 0.6096, 0.7423], ["O", 0.4534, 0.9594, 0.9033], ["O", 0.6851, 0.4343, 0.84], ["O", 0.4939, 0.5058, 0.6526], ["Ti", 0.5137, 0.6492, 0.9326], ["O", 0.6589, 0.8631, 0.8012], ["O", 0.8429, 0.8648, 0.8559], ["O", 0.6122, 0.6229, 0.7636], ["O", 0.1457, 0.3253, 0.9644], ["O", 0.6586, 0.5212, 0.6984], ["O", 0.1618, 0.0395, 0.7064], ["Tb", 0.4395, 0.8393, 0.6886], ["Ti", 0.1933, 0.6492, 0.7396], ["O", 0.9188, 0.7823, 0.9061], ["O", 0.0694, 0.7096, 0.7585], ["Ti", 0.9914, 0.8363, 0.9429], ["O", 0.4503, 0.7908, 0.8476], ["O", 0.553, 0.5503, 0.905], ["Ti", 0.6915, 0.2905, 0.8678], ["O", 0.1608, 0.2351, 0.7415], ["O", 0.7787, 0.4872, 0.7853], ["O", 0.4967, 0.6589, 0.7007], ["O", 0.7583, 0.208, 0.8984], ["Tb", 0.9914, 0.2831, 0.8771], ["O", 0.1616, 0.8502, 0.961], ["Ti", 0.1481, 0.8811, 0.7805], ["O", 0.1392, 0.0241, 0.9182], ["O", 0.5559, 0.594, 0.8406], ["O", 0.176, 0.8465, 0.6526], ["Tb", 0.676, 0.0123, 0.9293]]}, "structure_after_r2scan": {"lattice_angstrom": [[9.228, 5.328, 0.0], [-9.228, 5.328, 0.0], [0.0, 0.0, 44.438]], "sites_fractional": [["Si", 0.9998, 0.5014, 0.6165], ["Si", 0.1704, 0.8359, 0.6159], ["Si", 0.0016, 0.9987, 0.6179], ["Si", 0.1697, 0.3349, 0.6157], ["Si", 0.3354, 0.6656, 0.6151], ["Si", 0.3384, 0.1706, 0.6163], ["Si", 0.5024, 0.5013, 0.6151], ["Si", 0.6678, 0.833, 0.6174], ["Si", 0.5064, 0.0045, 0.6184], ["Si", 0.6702, 0.3352, 0.6165], ["Si", 0.8322, 0.6678, 0.6155], ["Si", 0.839, 0.1672, 0.6186], ["C", 0.1683, 0.6672, 0.6028], ["C", 0.3381, 0.003, 0.6032], ["C", 0.1686, 0.167, 0.603], ["C", 0.3354, 0.5, 0.6014], ["C", 0.502, 0.8354, 0.6032], ["C", 0.5045, 0.3356, 0.602], ["C", 0.6672, 0.6684, 0.6018], ["C", 0.8348, 0.9996, 0.6035], ["C", 0.6719, 0.1693, 0.6036], ["C", 0.8342, 0.5015, 0.6021], ["C", 0.0017, 0.8332, 0.6027], ["C", 0.0026, 0.3352, 0.6031], ["Si", 0.1666, 0.6665, 0.56], ["Si", 0.3345, 0.0007, 0.5604], ["Si", 0.1667, 0.1664, 0.5603], ["Si", 0.3336, 0.4997, 0.5595], ["Si", 0.5007, 0.8341, 0.5604], ["Si", 0.501, 0.3337, 0.5598], ["Si", 0.6667, 0.6672, 0.5597], ["Si", 0.8333, 0.9998, 0.5607], ["Si", 0.6676, 0.167, 0.5607], ["Si", 0.8331, 0.4999, 0.5599], ["Si", 0.0001, 0.8334, 0.5602], ["Si", 0.0001, 0.3333, 0.5604], ["C", 0.1667, 0.5, 0.546], ["C", 0.3333, 0.8333, 0.546], ["C", 0.1667, 1.0, 0.546], ["C", 0.3333, 0.3333, 0.546], ["C", 0.5, 0.6667, 0.546], ["C", 0.5, 0.1667, 0.546], ["C", 0.6667, 0.5, 0.546], ["C", 0.8333, 0.8333, 0.546], ["C", 0.6667, 1.0, 0.546], ["C", 0.8333, 0.3333, 0.546], ["C", 0.0, 0.6667, 0.546], ["C", 0.0, 0.1667, 0.546], ["Si", 0.1667, 0.5, 0.5034], ["Si", 0.3333, 0.8333, 0.5034], ["Si", 0.1667, 1.0, 0.5034], ["Si", 0.3333, 0.3333, 0.5034], ["Si", 0.5, 0.6667, 0.5034], ["Si", 0.5, 0.1667, 0.5034], ["Si", 0.6667, 0.5, 0.5034], ["Si", 0.8333, 0.8333, 0.5034], ["Si", 0.6667, 1.0, 0.5034], ["Si", 0.8333, 0.3333, 0.5034], ["Si", 0.0, 0.6667, 0.5034], ["Si", 0.0, 0.1667, 0.5034], ["C", 0.1667, 0.6667, 0.4892], ["C", 0.3333, 0.0, 0.4892], ["C", 0.1667, 0.1667, 0.4892], ["C", 0.3333, 0.5, 0.4892], ["C", 0.5, 0.8333, 0.4892], ["C", 0.5, 0.3333, 0.4892], ["C", 0.6667, 0.6667, 0.4892], ["C", 0.8333, 0.0, 0.4892], ["C", 0.6667, 0.1667, 0.4892], ["C", 0.8333, 0.5, 0.4892], ["C", 0.0, 0.8333, 0.4892], ["C", 0.0, 0.3333, 0.4892], ["Si", 0.1667, 0.6667, 0.4467], ["Si", 0.3333, 0.0, 0.4467], ["Si", 0.1667, 0.1667, 0.4467], ["Si", 0.3333, 0.5, 0.4467], ["Si", 0.5, 0.8333, 0.4467], ["Si", 0.5, 0.3333, 0.4467], ["Si", 0.6667, 0.6667, 0.4467], ["Si", 0.8333, 0.0, 0.4467], ["Si", 0.6667, 0.1667, 0.4467], ["Si", 0.8333, 0.5, 0.4467], ["Si", 0.0, 0.8333, 0.4467], ["Si", 0.0, 0.3333, 0.4467], ["C", 1.0, 0.5, 0.4327], ["C", 0.1667, 0.8333, 0.4327], ["C", 0.0, 0.0, 0.4327], ["C", 0.1667, 0.3333, 0.4327], ["C", 0.3333, 0.6667, 0.4327], ["C", 0.3333, 0.1667, 0.4327], ["C", 0.5, 0.5, 0.4327], ["C", 0.6667, 0.8333, 0.4327], ["C", 0.5, 1.0, 0.4327], ["C", 0.6667, 0.3333, 0.4327], ["C", 0.8333, 0.6667, 0.4327], ["C", 0.8333, 0.1667, 0.4327], ["Si", 1.0, 0.5, 0.39], ["Si", 0.1667, 0.8333, 0.39], ["Si", 0.0, 0.0, 0.39], ["Si", 0.1667, 0.3333, 0.39], ["Si", 0.3333, 0.6667, 0.39], ["Si", 0.3333, 0.1667, 0.39], ["Si", 0.5, 0.5, 0.39], ["Si", 0.6667, 0.8333, 0.39], ["Si", 0.5, 1.0, 0.39], ["Si", 0.6667, 0.3333, 0.39], ["Si", 0.8333, 0.6667, 0.39], ["Si", 0.8333, 0.1667, 0.39], ["C", 0.1667, 0.6667, 0.3759], ["C", 0.3333, 0.0, 0.3759], ["C", 0.1667, 0.1667, 0.3759], ["C", 0.3333, 0.5, 0.3759], ["C", 0.5, 0.8333, 0.3759], ["C", 0.5, 0.3333, 0.3759], ["C", 0.6667, 0.6667, 0.3759], ["C", 0.8333, 0.0, 0.3759], ["C", 0.6667, 0.1667, 0.3759], ["C", 0.8333, 0.5, 0.3759], ["C", 0.0, 0.8333, 0.3759], ["C", 0.0, 0.3333, 0.3759], ["H", 0.1667, 0.6667, 0.3518], ["H", 0.3333, 0.0, 0.3518], ["H", 0.1667, 0.1667, 0.3518], ["H", 0.3333, 0.5, 0.3518], ["H", 0.5, 0.8333, 0.3518], ["H", 0.5, 0.3333, 0.3518], ["H", 0.6667, 0.6667, 0.3518], ["H", 0.8333, 0.0, 0.3518], ["H", 0.6667, 0.1667, 0.3518], ["H", 0.8333, 0.5, 0.3518], ["H", 0.0, 0.8333, 0.3518], ["H", 0.0, 0.3333, 0.3518], ["Si", 0.0036, 0.4998, 0.0007], ["Si", 0.167, 0.8338, 0.9998], ["Si", 0.9943, 0.9962, 0.002], ["Si", 0.1612, 0.3297, 0.002], ["Si", 0.3293, 0.6628, 0.9998], ["Si", 0.3267, 0.1683, 0.9995], ["Si", 0.4964, 0.4989, 0.0001], ["Si", 0.662, 0.8265, 0.9987], ["Si", 0.5019, 0.9997, 0.9993], ["Si", 0.659, 0.3281, 0.9992], ["Si", 0.8324, 0.6633, 0.0009], ["Si", 0.8301, 0.1679, 0.9993], ["C", 0.1667, 0.6685, 0.0142], ["C", 0.3333, 0.0016, 0.0127], ["C", 0.161, 0.1635, 0.0149], ["C", 0.3295, 0.4971, 0.0145], ["C", 0.4975, 0.8301, 0.0132], ["C", 0.4952, 0.3321, 0.0137], ["C", 0.6657, 0.6641, 0.014], ["C", 0.8276, 0.9975, 0.0132], ["C", 0.6644, 0.1654, 0.0144], ["C", 0.8318, 0.4961, 0.0132], ["C", 0.9993, 0.8315, 0.0146], ["C", 0.9969, 0.3313, 0.015], ["Si", 0.1669, 0.6674, 0.0567], ["Si", 0.3337, 0.0005, 0.056], ["Si", 0.1659, 0.1663, 0.0571], ["Si", 0.3327, 0.4995, 0.0568], ["Si", 0.4997, 0.8327, 0.0561], ["Si", 0.4991, 0.3329, 0.0563], ["Si", 0.6664, 0.6663, 0.0565], ["Si", 0.8316, 0.9995, 0.0563], ["Si", 0.6663, 0.1664, 0.0564], ["Si", 0.8329, 0.4988, 0.0562], ["Si", 0.0001, 0.8329, 0.057], ["Si", 0.999, 0.3327, 0.057], ["C", 0.1667, 0.5, 0.0707], ["C", 0.3333, 0.8333, 0.0707], ["C", 0.1667, 1.0, 0.0707], ["C", 0.3333, 0.3333, 0.0707], ["C", 0.5, 0.6667, 0.0707], ["C", 0.5, 0.1667, 0.0707], ["C", 0.6667, 0.5, 0.0707], ["C", 0.8333, 0.8333, 0.0707], ["C", 0.6667, 1.0, 0.0707], ["C", 0.8333, 0.3333, 0.0707], ["C", 0.0, 0.6667, 0.0707], ["C", 0.0, 0.1667, 0.0707], ["Si", 0.1667, 0.5, 0.1133], ["Si", 0.3333, 0.8333, 0.1133], ["Si", 0.1667, 1.0, 0.1133], ["Si", 0.3333, 0.3333, 0.1133], ["Si", 0.5, 0.6667, 0.1133], ["Si", 0.5, 0.1667, 0.1133], ["Si", 0.6667, 0.5, 0.1133], ["Si", 0.8333, 0.8333, 0.1133], ["Si", 0.6667, 1.0, 0.1133], ["Si", 0.8333, 0.3333, 0.1133], ["Si", 0.0, 0.6667, 0.1133], ["Si", 0.0, 0.1667, 0.1133], ["C", 0.1667, 0.6667, 0.1275], ["C", 0.3333, 0.0, 0.1275], ["C", 0.1667, 0.1667, 0.1275], ["C", 0.3333, 0.5, 0.1275], ["C", 0.5, 0.8333, 0.1275], ["C", 0.5, 0.3333, 0.1275], ["C", 0.6667, 0.6667, 0.1275], ["C", 0.8333, 0.0, 0.1275], ["C", 0.6667, 0.1667, 0.1275], ["C", 0.8333, 0.5, 0.1275], ["C", 0.0, 0.8333, 0.1275], ["C", 0.0, 0.3333, 0.1275], ["Si", 0.1667, 0.6667, 0.17], ["Si", 0.3333, 0.0, 0.17], ["Si", 0.1667, 0.1667, 0.17], ["Si", 0.3333, 0.5, 0.17], ["Si", 0.5, 0.8333, 0.17], ["Si", 0.5, 0.3333, 0.17], ["Si", 0.6667, 0.6667, 0.17], ["Si", 0.8333, 0.0, 0.17], ["Si", 0.6667, 0.1667, 0.17], ["Si", 0.8333, 0.5, 0.17], ["Si", 0.0, 0.8333, 0.17], ["Si", 0.0, 0.3333, 0.17], ["C", 1.0, 0.5, 0.184], ["C", 0.1667, 0.8333, 0.184], ["C", 0.0, 0.0, 0.184], ["C", 0.1667, 0.3333, 0.184], ["C", 0.3333, 0.6667, 0.184], ["C", 0.3333, 0.1667, 0.184], ["C", 0.5, 0.5, 0.184], ["C", 0.6667, 0.8333, 0.184], ["C", 0.5, 1.0, 0.184], ["C", 0.6667, 0.3333, 0.184], ["C", 0.8333, 0.6667, 0.184], ["C", 0.8333, 0.1667, 0.184], ["Si", 1.0, 0.5, 0.2266], ["Si", 0.1667, 0.8333, 0.2266], ["Si", 0.0, 0.0, 0.2266], ["Si", 0.1667, 0.3333, 0.2266], ["Si", 0.3333, 0.6667, 0.2266], ["Si", 0.3333, 0.1667, 0.2266], ["Si", 0.5, 0.5, 0.2266], ["Si", 0.6667, 0.8333, 0.2266], ["Si", 0.5, 1.0, 0.2266], ["Si", 0.6667, 0.3333, 0.2266], ["Si", 0.8333, 0.6667, 0.2266], ["Si", 0.8333, 0.1667, 0.2266], ["C", 0.1667, 0.6667, 0.2408], ["C", 0.3333, 0.0, 0.2408], ["C", 0.1667, 0.1667, 0.2408], ["C", 0.3333, 0.5, 0.2408], ["C", 0.5, 0.8333, 0.2408], ["C", 0.5, 0.3333, 0.2408], ["C", 0.6667, 0.6667, 0.2408], ["C", 0.8333, 0.0, 0.2408], ["C", 0.6667, 0.1667, 0.2408], ["C", 0.8333, 0.5, 0.2408], ["C", 0.0, 0.8333, 0.2408], ["C", 0.0, 0.3333, 0.2408], ["H", 0.1667, 0.6667, 0.2649], ["H", 0.3333, 0.0, 0.2649], ["H", 0.1667, 0.1667, 0.2649], ["H", 0.3333, 0.5, 0.2649], ["H", 0.5, 0.8333, 0.2649], ["H", 0.5, 0.3333, 0.2649], ["H", 0.6667, 0.6667, 0.2649], ["H", 0.8333, 0.0, 0.2649], ["H", 0.6667, 0.1667, 0.2649], ["H", 0.8333, 0.5, 0.2649], ["H", 0.0, 0.8333, 0.2649], ["H", 0.0, 0.3333, 0.2649], ["O", 0.4918, 0.2018, 0.7079], ["Ti", 0.151, 0.7463, 0.8454], ["O", 0.8533, 0.1708, 0.655], ["Ti", 0.3316, 0.5011, 0.6769], ["O", 0.523, 0.0114, 0.6551], ["Tb", 0.0791, 0.1619, 0.6876], ["O", 0.5431, 0.1183, 0.8496], ["O", 0.8291, 0.4153, 0.711], ["O", 0.6491, 0.3201, 0.963], ["O", 0.2049, 0.3087, 0.9103], ["O", 0.3516, 0.3496, 0.6998], ["O", 0.9666, 0.6917, 0.7008], ["Ti", 0.0202, 0.2294, 0.7542], ["O", 0.2116, 0.4183, 0.8495], ["O", 0.3607, 0.1926, 0.6528], ["O", 0.6042, 0.7959, 0.9033], ["Ti", 0.0171, 0.9616, 0.8786], ["Ti", 0.498, 0.3258, 0.6793], ["O", 0.3548, 0.5862, 0.9105], ["O", 0.9517, 0.071, 0.9103], ["O", 0.3171, 0.6444, 0.963], ["O", 0.2568, 0.7951, 0.7093], ["O", 0.9914, 0.987, 0.9645], ["O", 0.3766, 0.528, 0.798], ["O", 0.3925, 0.7152, 0.7511], ["O", 0.1478, 0.4542, 0.7613], ["O", 0.0521, 0.4434, 0.9109], ["O", 0.9419, 0.2188, 0.7169], ["Tb", 0.3879, 0.4876, 0.7452], ["O", 0.751, 0.4207, 0.894], ["O", 0.1831, 0.3448, 0.6532], ["O", 0.0471, 0.2509, 0.8005], ["O", 0.7894, 0.7915, 0.7145], ["O", 0.263, 0.8593, 0.8138], ["Tb", 0.3802, 0.3908, 0.8747], ["O", 0.8132, 0.6589, 0.6525], ["O", 0.0952, 0.5573, 0.8175], ["O", 0.655, 0.8136, 0.9615], ["Ti", 0.1396, 0.8504, 0.6914], ["O", 0.2235, 0.7086, 0.8775], ["Tb", 0.7335, 0.1832, 0.6932], ["Ti", 0.42, 0.7688, 0.8873], ["O", 0.2313, 0.5239, 0.7068], ["O", 0.1727, 0.9312, 0.8614], ["O", 0.0645, 0.1159, 0.8547], ["O", 0.9821, 0.5043, 0.6533], ["Ti", 0.8524, 0.5203, 0.6778], ["O", 0.5103, 0.0025, 0.9625], ["Ti", 0.3318, 0.1614, 0.7348], ["Ti", 0.5243, 0.6933, 0.8196], ["Ti", 0.3673, 0.1031, 0.8537], ["O", 0.383, 0.2552, 0.8331], ["O", 0.4925, 0.512, 0.9636], ["Ti", 0.8858, 0.4783, 0.8202], ["O", 0.6734, 0.3447, 0.6547], ["O", 0.6591, 0.8167, 0.6546], ["O", 0.4342, 0.3121, 0.7606], ["Tb", 0.5625, 0.4225, 0.801], ["O", 0.9498, 0.6487, 0.8428], ["O", 0.8292, 0.1762, 0.9625], ["O", 0.3027, 0.1691, 0.9628], ["O", 0.3067, 0.0169, 0.7587], ["Tb", 0.759, 0.617, 0.8725], ["O", 0.0259, 0.4991, 0.9642], ["O", 0.8712, 0.3161, 0.8435], ["O", 0.8761, 0.0445, 0.765], ["O", 0.6293, 0.9773, 0.7165], ["Ti", 0.6864, 0.6929, 0.6825], ["O", 0.0064, 0.9962, 0.6541], ["Tb", 0.8325, 0.3719, 0.9346], ["O", 0.3376, 0.6505, 0.6521], ["O", 0.0209, 0.8889, 0.7901], ["Tb", 0.6737, 0.8508, 0.7493], ["Tb", 0.9211, 0.9987, 0.8121], ["O", 0.3985, 0.1907, 0.8899], ["Ti", 0.187, 0.4826, 0.9383], ["O", 0.8503, 0.6746, 0.9637], ["Tb", 0.3693, 0.0478, 0.9319], ["Ti", 0.1759, 0.4383, 0.8103], ["Ti", 0.119, 0.1521, 0.9354], ["Tb", 0.8147, 0.5957, 0.7417], ["O", 0.4647, 0.9391, 0.904], ["O", 0.7014, 0.4162, 0.839], ["O", 0.4987, 0.4996, 0.6525], ["Ti", 0.5344, 0.6363, 0.9312], ["O", 0.6762, 0.8422, 0.8018], ["O", 0.8642, 0.8513, 0.8551], ["O", 0.6245, 0.6052, 0.7634], ["O", 0.1495, 0.3194, 0.9643], ["O", 0.6638, 0.5118, 0.698], ["O", 0.1767, 0.0258, 0.7059], ["Tb", 0.459, 0.8346, 0.6868], ["Ti", 0.2096, 0.6338, 0.7399], ["O", 0.927, 0.7691, 0.9065], ["O", 0.0843, 0.6942, 0.7582], ["Ti", 0.9957, 0.8278, 0.9433], ["O", 0.4622, 0.77, 0.8472], ["O", 0.5703, 0.5316, 0.9048], ["Ti", 0.7075, 0.2723, 0.867], ["O", 0.1709, 0.2137, 0.7416], ["O", 0.7958, 0.4727, 0.7848], ["O", 0.5049, 0.6479, 0.701], ["O", 0.7717, 0.1913, 0.8978], ["Tb", 0.0083, 0.2693, 0.8778], ["O", 0.164, 0.8419, 0.9618], ["Ti", 0.1673, 0.8655, 0.7801], ["O", 0.1477, 0.0087, 0.9181], ["O", 0.5703, 0.5742, 0.8407], ["O", 0.179, 0.8398, 0.6526], ["Tb", 0.6841, 0.9977, 0.9297]]}, "definitions": "The barrier for holes is the channel's valence edge less the insulator's, and that for electrons is the insulator's conduction edge less the channel's. By our own rule, the glass's valence edge passes over one filled level for every 20 anions, which in oxides usually puts it 0.2 to 0.7 eV under the highest, and with nitrogen can put it further. Its conduction edge passes over up to as many empty levels that are spread over fewer than ten atoms.", "notes_on_the_results": {"known_limit": "Against 12 measured cases on GaN and SiC, ten of this method's conduction edges were within about 0.8 eV, as often high as low. MgO's was about 3 eV too low, and that of an oxide of Al and Ti 1.5 eV too high. So a change in the barrier for electrons between insulators was no better than predicting none. Where our DFT code holds a lanthanide's 4f shell in the core, it uses pslibrary's PAW files with an added f projector. That projector was set by agreement with VASP, so a repeat in VASP isn't wholly independent. "}, "run_times": ["r²SCAN and HSE06 on the channel's crystal in our DFT code (8 atoms): 8 s on 16 vCPUs (Intel Xeon).", "melt, quench and vibrations of the glass with PET-MAD, 6 runs (98 atoms): 2,085 to 2,365 s each on 4 vCPUs (AMD EPYC).", "r²SCAN relaxation of the glass in our DFT code, 6 runs (98 atoms): 110 to 521 s each on 16 vCPUs (AMD EPYC, Intel Xeon).", "levels of the glass in our DFT code, once with HSE06 and twice with dielectric-dependent PBE0, 6 runs (98 atoms): 219 to 518 s each on 16 vCPUs (AMD EPYC, Intel Xeon).", "melt and quench of the insulator on the channel with PET-MAD, 10 runs (278 atoms): 1,041 to 1,723 s each on 16 vCPUs (AMD EPYC, Intel Xeon).", "r²SCAN relaxation of the stack in our DFT code, 10 runs (374 atoms): 182 to 368 s each on 16 vCPUs (AMD EPYC, Intel Xeon)."]}